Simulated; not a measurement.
{"formula": "Ni2GeSi", "space_group": "P2_1/m", "property": "core-level shift in X-ray photoemission", "of": {"line": "Ni 2p", "reference": "NiAl, in space group 221"}, "method": {"name": "r²SCAN without spin–orbit coupling, with a core electron lifted to the Fermi level on one atom in a supercell of 32 atoms, and the valence electrons relaxed (ΔSCF). Our own script subtracts the reference crystal's result", "program": "VASP 6.6.1", "known_error": "In our tests on 43 lines of metals it missed the measured shifts by 0.3 eV on average, and Pd's and Pt's in intermetallics were about 0.6 too high."}, "notes": ["The sites of Ni are numbered as the structure lists them, and a value without a site is the mean over its atoms.", "A positive shift is a higher binding energy than the reference's. The initial-state part is from the level's depth in the ground state, and the screening part is positive where the hole is screened less well than in the reference. Satellites, vibrations and surfaces are left out.", "The level's depth is from the crystal's own cell, and the screening part from two runs of the supercell with the same settings, with the hole and without. There the hole's atom is a species of its own, and the others may have softer PAW files.", "The reference was calculated at its measured structure."], "structure": {"cell": {"a": 5.214, "b": 3.381, "c": 5.72, "beta": 90.08}, "sites": [["Ni", "2e", 0.001, 0.25, 0.2977], ["Ni", "2e", 0.5109, 0.25, 0.1806], ["Ge", "2e", 0.6874, 0.25, 0.588], ["Si", "2e", 0.1834, 0.25, 0.9211]], "relaxed_in": "r²SCAN", "starting_structure": "an ordered model of a disordered alloy, made by putting other elements into a structure from the Materials Project or the Crystallography Open Database and relaxing it with the learned potential PET-OMat"}, "values": {"binding_energy_from_the_fermi_level_eV": 853.33, "binding_energy_shift_eV": 0.53, "initial_state_part_eV": 0.53, "screening_part_eV": 0.0, "binding_energy_from_the_fermi_level_by_site_eV": {"Ni1": 853.39, "Ni2": 853.27}, "binding_energy_shift_by_site_eV": {"Ni1": 0.59, "Ni2": 0.47}, "initial_state_part_by_site_eV": {"Ni1": 0.58, "Ni2": 0.48}, "screening_part_by_site_eV": {"Ni1": 0.02, "Ni2": -0.01}, "counted_from": "the Fermi level", "reference_counted_from": "the Fermi level"}, "ground_state": {"method": "r²SCAN", "program": "our DFT code", "energy_above_hull_meV_per_atom": 33, "magnetic_order": "none"}, "run_times": {"this_property": ["VASP, r²SCAN ground state with its core levels, 2 runs: 33 s (2 atoms, 8,788 k-points) and 4.0 min (8 atoms, 840 k-points) on 16 vCPUs.", "VASP, r²SCAN ΔSCF core-level binding energy from a ground state and a core-hole run, 3 runs (32 atoms): from 3.7 min (4×4×4 k-mesh) to 8.4 min (60 k-points) on 16 vCPUs (AMD EPYC), summing to 20 min.", "Together these used 6.6 vCPU-hours.", "Its runs, timed or not, include those on its reference."]}}